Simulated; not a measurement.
{"formula": "Sc3Ir2In3", "space_group": "P-62m", "property": "Mössbauer parameters", "of": {"nucleus": "193Ir"}, "method": {"name": "r²SCAN", "program": "dft", "known_error": "These runs use's own PAW data, which differ from the ground state's."}, "notes": ["Spin–orbit coupling is left out, which can move the gradients at and beside Ir and In. In our tests it moved some heavy elements' by next to nothing, and Bi's in Bi₂Se₃ by over half."], "values": {"sites": {"Ir": {"isomer_shift_mm_per_s": 1.25, "quadrupole_splitting_mm_per_s": 2.64, "Vzz_1e21_V_per_m2": 17.1, "asymmetry": 0, "Vzz_axis": "along c"}}}, "structure": {"cell": {"a": 7.499, "c": 3.241}, "sites": [["Sc", "3f", 0.4216, 0, 0], ["Ir", "2d", "1/3", "2/3", 0.5], ["In", "3g", 0.7655, 0, 0.5]], "relaxed_in": "r²SCAN", "starting_structure": "a calculated one from the Alexandria database"}, "ground_state": {"method": "r²SCAN", "program": "dft", "energy_above_hull_meV_per_atom": 12, "magnetic_order": "none"}, "notes_on_the_results": {"notes": ["The parameters are for atoms at rest. Velocities are for the γ ray of 73 keV. The splitting has the sign of eQVzz, for the ground level's tabulated quadrupole moment Q of +751 mb (Stone, IAEA, INDC(NDS)-0833, 2021).", "At Ir, a coarser mesh of k-points changes the quadrupole splitting by 0.38 mm/s.", "By Löwdin's projections in the DFT code, Ir's d orbitals hold 8.16 electrons, and dxy + dx²−y² − (dxz + dyz)/2 − dz² is +0.12, with z along the axis of Vzz. These counts move charge from anions to cations, so they compare only between sites with like neighbours, and to about 0.03 electron. A positive imbalance makes Vzz more positive, but uneven p orbitals, which aren't counted, often outweigh it.", "The isomer shift is against Ir metal, from the density at the nucleus by a straight line that is fitted to the measured shifts of 7 sites. So few sites make the known error itself unsure, and five of them are complex ions, which we calculated in salts of our own choice."]}, "run_times": {"this_property": ["r²SCAN single point with electric field gradients (8 atoms, 3,025 k-points): 2.3 min on 4 vCPUs (Intel Xeon).", "r²SCAN single point with electric field gradients on a coarser k-mesh as a check (8 atoms, 1,620 k-points): 77 s on 4 vCPUs (Intel Xeon).", "r²SCAN single point (8 atoms, 735 k-points): 26 s on 4 vCPUs (AMD EPYC).", "Together these used 16 vCPU-minutes."]}}